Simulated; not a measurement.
{"what": "Modifying a surface, as before an etch: added N, on bare NiSi(010), in the setting Pnma, whose b is the shortest axis", "coverage": "8 N atoms in the cell, which is 7.1 per nm², or 2 for each (1×1) cell of the unreconstructed face", "series": "The coverage changes, through 1, 4, 8, 12 and 16 in the cell.", "method": "Plane-wave PAW DFT in our DFT code, with a smooth cutoff centred on 570 eV, a shifted 3×3 mesh, a dipole correction, and Gaussian smearing of 0.2 eV, extrapolated to zero. Slabs and gases were relaxed in r²SCAN+rVV10. RPBE and rev-vdW-DF2 are single points on the r²SCAN+rVV10 structures and lattice, and of those only rev-vdW-DF2 has dispersion. The cell keeps the untreated lattice, so a modified layer can be strained. Energies have no zero-point, thermal or spin–orbit terms, and none is a barrier. Each slab's energy had a search for lower electronic states, spin-polarised ones included. Each gas is the lowest of a few shapes, in each functional's own lowest spin, which needn't be the measured ground state.", "starting_surface": "Ni₄₀Si₄₀, over 112.9 Å². The slab was cut from the bulk crystal, with 5 atomic layers. The lowest 2 are held at the bulk's places. This five-layer slab takes a (1×2) distortion of up to 0.5 Å, which is calculated and not a measured one, and an adsorbate can change it.", "search": "Basin hopping with short anneals, on the learned potentials PET-MAD-XS and PET-MAD-S (1.6), which have no spin, tried 8,802 structures, with the added atoms on the surface, in its bonds and beneath it. From the lowest, 200 more were tried on another learned potential. The lowest structures at a neighbouring coverage (after a further search) and with other added elements were also tried here, first on a learned potential. The surface's own atoms could move, but none was added or lost. A structure didn't count if a molecule had come off, if two like added atoms had bonded, if one lay among the held atoms, or if it stood over 6 Å above the starting top. DFT calculated 16 of them and relaxed 1, with PET-MAD-S choosing the optimiser's steps. DFT ranked them without spin, apart from the few that had a search for lower states, and then tried 14 of the others again with spin. The lowest in this cell needn't be the real surface's form, nor one that it can reach.", "known_errors": "This surface's values haven't been checked against measurements. On elemental metals, r²SCAN+rVV10 overbound 14 measured adatoms by a mean 12% of their bonds (0.41 eV), and RPBE erred by 5%. Against nine measured enthalpies of reactions among main-group gases, the bare electronic energies were off by a mean 2% (0.16 eV) in r²SCAN+rVV10, 8% in RPBE, 5% in rev-vdW-DF2 and 2% in HSE06. Against four of tungsten's fluorides, which also lack spin–orbit coupling, r²SCAN+rVV10 overbound by a mean 7% (0.9 eV). Removal energies haven't been checked against measurements, and aren't etch rates. They can jump by several eV between coverages, with how well the hole heals. Of about 1,600 whose remaining atoms another calculation also reached, a fifth were over 10% lower with the rest in its lowest known form. RPBE's removal energies can be far below the others'. In one test each on Si, TiN and HfO₂, relaxing the slabs in RPBE at its own volume raised them by 1, 5 and 19% (up to 0.65 eV), which closed under a fifth of that difference. A second search, twice as hard and from another seed, ended over 0.05 eV a cell above or below the first in 3 of 78 plain overlayers, and in 33 of 76 rebuilt layers. Those 33 differed by a median 3% of the mean reaction energy (0.04 eV), and four by over 10%. On the same structures and one k-point, VASP differed from our DFT code by a mean 0.7% in both 173 reaction energies (0.01 eV) and 100 removal energies (0.03 eV). Lower structures can still have been missed. A rebuilt layer's shift of levels depends on the structure that its search ended in, which all the methods share. In 76 such layers a second search moved it by a mean 22% (0.24 eV) in r²SCAN+rVV10, and by up to 2 eV, with a change of sign. It moved 78 plain overlayers' shifts by a mean 4%, and seven of those by 0.05 to 0.5 eV.", "lowest_structure_in_r²SCAN+rVV10": "Back bonds broken in the cell: 12. Added atoms that lie beneath a neighbour: 0.", "reaction_energies_eV (negative is downhill)": [{"reaction": "1/2 N₂(g) → N(surface)", "mean_from_the_starting_surface": {"r²SCAN+rVV10": -1.21, "RPBE": -0.54, "rev-vdW-DF2": -1.03}, "methods_on_its_sign": "they agree", "mean_from_4_to_8_in_the_cell": {"r²SCAN+rVV10": -1.18, "RPBE": -0.62, "rev-vdW-DF2": -1.03}}, {"reaction": "N(g) → N(surface)", "mean_from_the_starting_surface": {"r²SCAN+rVV10": -6.0, "RPBE": -5.6, "rev-vdW-DF2": -6.19}, "methods_on_its_sign": "they agree"}, {"reaction": "NH₃(g) → N(surface) + 3/2 H₂(g)", "mean_from_the_starting_surface": {"r²SCAN+rVV10": -0.21, "RPBE": 0.27, "rev-vdW-DF2": -0.19}, "methods_on_its_sign": "they disagree, though the two with dispersion agree"}], "taking_off_an_atom": {"about": "The energy to take one atom of the surface into the gas, alone or with ligands from within 5 Å. PET-MAD-S ranked up to 12 unlike atoms that have enough within that reach, mostly with only their own and the nearest others, and DFT relaxed what the easiest of those left behind. That had no further search, so each value is an upper bound on its reaction's energy in this cell. A lone atom was taken from a modified site. Bonds and moves are net changes, since a like atom can drop into the hole. Only these products were tried.", "from_this_surface": [{"leaves_as": "Ni(g)", "its_unpaired_electrons_in_r²SCAN+rVV10": 2, "energy_eV": {"r²SCAN+rVV10": 6.56, "RPBE": 5.63, "rev-vdW-DF2": 6.44}, "methods_on_the_sign": "they agree", "bonds_cut": {"Ni–Si": 5, "Ni–N": 1}, "atoms_tried": 2, "largest_move_of_the_rest_Å": 0.13}], "from_the_starting_surface": [{"leaves_as": "Ni(g)", "its_unpaired_electrons_in_r²SCAN+rVV10": 2, "energy_eV": {"r²SCAN+rVV10": 5.79, "RPBE": 5.2, "rev-vdW-DF2": 5.89}, "methods_on_the_sign": "they agree", "bonds_cut": {"Ni–Si": 4}, "atoms_tried": 3, "largest_move_of_the_rest_Å": 0.39, "with_the_rest_in_its_lowest_known_form": {"about": "Another calculation reached a lower structure of the remaining atoms, by taking NiO off the surface with added O (1 in the cell). Getting there from this one may take several hops, which weren't calculated.", "energy_eV": {"r²SCAN+rVV10": 5.63, "RPBE": 5.11, "rev-vdW-DF2": 5.75}}}]}, "the_modified_layer": {"about": "All in r²SCAN+rVV10, as means over each group. For the surface's own atoms, two numbers are the values before and after the modification. Bonds are judged by distance. A back bond joins two of the starting surface's atoms, other than H and terminal groups, and counts as broken once it's 25% longer or another atom has gone into it. ICOHP (more negative for a stronger covalent bond, and not a bond energy) and the bond order ICOBI come from our DFT code's own, still provisional projection, and compare only between bonds of the same elements. Bader's charges are left out where their basins are in doubt. Löwdin's depend on the projection, and show only trends.", "added_atoms": [{"atoms": "8 N, bonded to 2 Ni and 2 Si", "height_over_those_Å": 0.79, "Bader_charge_e": -2.06, "Löwdin_charge_e": -0.95, "N–Ni": {"length_Å": 2.096, "range_Å": [2.0, 2.19], "ICOHP_eV": -1.59, "ICOBI": 0.22}, "N–Si": {"length_Å": 1.721, "ICOHP_eV": -8.66, "ICOBI": 0.9}}], "lowest_and_highest_added_atom_over_the_starting_top_Å": [0.53, 0.53], "mean_distance_to_the_nearest_like_added_atom_Å": {"N": 2.82}, "the_surface's_atoms": [{"atoms": "16 Ni, bonded to 1 N of the added atoms", "rise_Å": 0.06, "Bader_charge_e": [-0.48, -0.29], "change_of_Löwdin_charge_e": 0.04, "back_bonds_an_atom": {"before": 5.2, "kept": 4.5, "broken": 0.8}, "kept_back_bonds": {"to": "Si", "length_Å": [2.306, 2.343], "ICOHP_eV": [-2.05, -1.95], "ICOBI": [0.317, 0.302]}}, {"atoms": "8 Si, bonded to 2 N of the added atoms", "rise_Å": 0.31, "Bader_charge_e": [0.29, 1.98], "change_of_Löwdin_charge_e": 0.95, "back_bonds_an_atom": {"before": 5.0, "kept": 3.5, "broken": 1.5}, "kept_back_bonds": {"to": "Ni, Si", "length_Å": [2.334, 2.444], "ICOHP_eV": [-2.4, -1.84], "ICOBI": [0.392, 0.283]}}], "broken_back_bonds_in_the_cell": 12}, "levels_eV": {"work_function_before_and_after": {"r²SCAN+rVV10": [4.78, 4.79], "RPBE": [4.55, 4.56], "rev-vdW-DF2": [4.87, 4.92]}, "its_change": {"r²SCAN+rVV10": 0.01, "RPBE": 0.01, "rev-vdW-DF2": 0.05}}, "other_structures": {"others_that_r²SCAN+rVV10_relaxed_to_within_0.01_to_0.2_eV_a_cell": 0}, "structure": {"about": "Relaxed in r²SCAN+rVV10, in Cartesian Å, and without its 32 deepest atoms.", "cell": [[10.179, 0.0, 0.0], [0.0, 11.095, 0.0], [0.0, 0.0, 26.0]], "added": ["N 7.83 6.33 9.15", "N 7.83 0.78 9.15", "N 2.74 6.33 9.15", "N 2.74 0.78 9.15", "N 0.20 7.54 9.15", "N 5.29 7.54 9.15", "N 0.20 1.99 9.15", "N 5.29 1.99 9.15"], "others": ["Si 4.41 6.06 8.91", "Si 9.50 0.52 8.91", "Si 9.50 6.06 8.91", "Si 4.41 0.52 8.91", "Si 1.87 2.26 8.91", "Si 1.87 7.81 8.91", "Si 6.96 2.26 8.91", "Si 6.96 7.81 8.91", "Ni 4.96 3.90 8.64", "Ni 4.96 9.45 8.64", "Ni 10.05 3.90 8.64", "Ni 10.05 9.45 8.64", "Ni 2.42 4.42 8.64", "Ni 2.42 9.97 8.64", "Ni 7.51 4.42 8.64", "Ni 7.51 9.97 8.64", "Si 8.51 3.26 7.01", "Si 0.87 5.06 7.01", "Si 0.87 10.61 7.01", "Si 5.96 5.06 7.01", "Si 3.42 3.26 7.01", "Si 3.42 8.81 7.01", "Si 8.51 8.81 7.01", "Si 5.96 10.61 7.01", "Ni 0.05 1.72 6.98", "Ni 0.05 7.26 6.98", "Ni 5.14 1.72 6.98", "Ni 5.14 7.26 6.98", "Ni 2.60 1.06 6.98", "Ni 2.60 6.61 6.98", "Ni 7.69 1.06 6.98", "Ni 7.69 6.61 6.98", "Si 1.63 2.30 5.35", "Si 1.63 7.85 5.35", "Si 6.72 2.30 5.35", "Si 6.72 7.85 5.35", "Si 4.17 0.47 5.35", "Si 4.17 6.02 5.35", "Si 9.26 0.47 5.35", "Si 9.26 6.02 5.35", "Ni 2.49 4.50 5.34", "Ni 7.58 4.50 5.34", "Ni 5.03 3.82 5.34", "Ni 5.03 9.37 5.34", "Ni 10.12 3.82 5.34", "Ni 10.12 9.37 5.34", "Ni 2.49 10.05 5.34", "Ni 7.58 10.05 5.34"]}, "run_times": ["r²SCAN+rVV10 relaxation of the starting surface in our DFT code, with other functionals' single points (80 atoms): 3,146 s on 16 vCPUs (Intel Xeon).", "r²SCAN+rVV10 relaxations of a gas in our DFT code, with other functionals' single points, 5 runs (1 to 4 atoms): 29 to 468 s each on 8 vCPUs (AMD EPYC, Intel Xeon).", "r²SCAN+rVV10 relaxations with the treatment undone, in our DFT code (80 atoms): 75 s on 32 vCPUs (AMD EPYC).", "r²SCAN+rVV10 relaxations of the surfaces that products leave behind, in our DFT code, with other functionals' single points, 2 runs (79 to 87 atoms): 815 to 4,612 s each on 32 vCPUs (Intel Xeon).", "basin hopping on the learned potentials PET-MAD-XS and PET-MAD-S (1.6), 3 runs (88 atoms): 1,070 to 1,893 s each on 16 vCPUs (AMD EPYC, Intel Xeon).", "random changes to structures, with no calculation: 7 s on 4 vCPUs (AMD EPYC).", "relaxations with a learned potential, and not DFT, 2 runs (88 atoms): 1 to 18 s each on one shared H100.", "r²SCAN+rVV10 relaxations of a coverage's candidates in our DFT code, with other functionals' single points, 2 runs (88 atoms): 1,787 to 12,918 s each on 32 vCPUs (Intel Xeon)."]}